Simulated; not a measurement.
{"formula": "MgZn3S4", "space_group": "P-43m", "property": "Seebeck coefficient against doping and temperature", "of": {"carriers": "electrons"}, "method": {"name": "Boltzmann equation at a constant relaxation time, on HSE06's bands with spin–orbit coupling, as our own script fitted them to its levels and r²SCAN's", "program": "The DFT code and BoltzTraP2 26.3.1"}, "notes": ["BoltzTraP2 interpolated the bands from 105 k-points that symmetry leaves distinct, and misses further points near the edges by about 2 meV.", "Each mass is that of one parabolic band with as many electrons and the same conductivity or Seebeck coefficient.", "While one sign of carrier conducts, the coefficient depends on how the relaxation time changes with energy, and not on its length. The second set of values has scattering in proportion to the density of states, which in doped crystals missed measurements by more, nearly always falling short, and sometimes had the wrong sign.", "The highest power factor is sought among the dopings of 10¹⁷ to 10²¹ per cm³ that give the coefficient the carriers' own sign, and leave the Fermi level within 0.5 eV of the gap.", "Doping only moves the Fermi level in the static crystal's bands, which is crude at 10²¹ per cm³. Phonon drag and polarons are left out, and whether the crystal can be so doped or so heated isn't calculated.", "The remaining notes are on the crystal's structure and ground state.", "The gap in r²SCAN is typically 20 to 30% too narrow, by our tests."], "caution": "Some of these results are doubtful; see the notes after them.", "values": {"net_doping_per_cm3": [1e+18, 1e+19, 1e+20, 1e+21], "seebeck_coefficient_microvolt_per_K": {"300 K": [-298, -124, -32, null], "600 K": [-388, -200, -64, null], "900 K": [-443, -250, -94, null]}, "seebeck_coefficient_with_scattering_by_density_of_states_microvolt_per_K": {"300 K": [-249, -88, -15, null], "600 K": [-337, -152, -32, null], "900 K": [-388, -197, -50, null]}, "conductivity_over_relaxation_time_1e18_per_ohm_m_s": {"300 K": [0.13, 1.2, 10, null], "600 K": [0.12, 1.2, 10, null], "900 K": [0.11, 1.1, 9.9, null]}, "fermi_level_above_the_conduction_band_bottom_eV": {"300 K": [-0.02, 0.07, 0.32, null], "600 K": [-0.1, 0.04, 0.32, null], "900 K": [-0.2, -0.01, 0.3, null]}, "conductivity_mass_in_electron_masses": {"300 K": [0.22, 0.23, 0.27, null], "600 K": [0.23, 0.24, 0.28, null], "900 K": [0.25, 0.25, 0.28, null]}, "seebeck_mass_in_electron_masses": {"300 K": [0.22, 0.22, 0.23, null], "600 K": [0.22, 0.22, 0.24, null], "900 K": [0.22, 0.23, 0.24, null]}, "highest_power_factor_over_relaxation_time_1e10_W_per_m_K2_s": {"300 K": 1.9, "600 K": 5.2, "900 K": 9.3}, "doping_at_that_power_factor_per_cm3": {"300 K": 9e+18, "600 K": 3e+19, "900 K": 5e+19}, "seebeck_coefficient_at_that_power_factor_microvolt_per_K": {"300 K": -131, "600 K": -134, "900 K": -137}, "gap_of_these_bands_eV": 3.55}, "structure": {"cell": {"a": 5.458}, "sites": [["Mg", "1a", 0, 0, 0], ["Zn", "3c", 0, 0.5, 0.5], ["S", "4e", 0.2562, 0.2562, 0.2562]], "relaxed_in": "r²SCAN", "starting_structure": "a calculated one from the Materials Project"}, "ground_state": {"method": "r²SCAN", "program": "dft", "energy_above_hull_meV_per_atom": 19, "magnetic_order": "none"}, "notes_on_the_results": {"notes": ["The bands are r²SCAN's, corrected by a fit to HSE06's own levels at 53 k-points. Near the edges the fit misses a point that is left out of it by about 2 meV, on average.", "The bands have a gap of 3.55 eV, against a gap of 2.92 eV in r²SCAN with spin–orbit coupling.", "Within 0.3 eV of their bottom, the conduction bands have minima at Γ (one valley).", "A null Seebeck coefficient at one doping is where the Fermi level would lie over 0.5 eV beyond the gap, which wasn't calculated."], "on_the_method": {"known_error": "In our only tests with gaps over 1 eV in r²SCAN, on three oxides and TiCoSb, whose gaps reach 2.2 eV, it fell short of all 14 measured coefficients, typically by a third."}}, "run_times": {"this_property": ["r²SCAN+SOC single point with band energies, 2 runs (8 atoms, 54 k-points): 14 s (bands at 6 k-points) and 20 s (bands at 19 k-points) on 4 vCPUs (AMD EPYC).", "r²SCAN+SOC single point with band energies, 2 runs (8 atoms, 54 k-points): 15 s (bands at 53 k-points) and 25 s (bands at 57 k-points) on 16 vCPUs (AMD EPYC).", "Gaussian-process model of a hybrid's correction to the bands, 3 runs: 1 s each on 4 vCPUs (AMD EPYC), summing to 3 s.", "HSE06+SOC single point with band energies, 2 runs (8 atoms, 32 k-points, light settings): 3.1 min (bands at 27 k-points) and 3.2 min (bands at 20 k-points) on 16 vCPUs (AMD EPYC).", "BoltzTraP2, band interpolation and Boltzmann transport (8 atoms, 24 bands, 105 irreducible k-points): 5 s on 4 vCPUs (AMD EPYC).", "BoltzTraP2, band interpolation and search for valleys (8 atoms, 24 bands, 105 irreducible k-points): 2 s on 4 vCPUs (AMD EPYC).", "Together these used 1.9 vCPU-hours."]}}